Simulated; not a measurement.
{"material": "amorphous SiO₂/largely crystalline HfO₂ with an oxide layer of 75% Sr and 25% Mo", "family": "dipole layers between amorphous silica and largely crystalline hafnia", "design": {"dopant": "Sr", "codopant": "Mo", "share": 25}, "added_cations_1e14_per_cm2": {"Mo": 1.81, "Sr": 5.44}, "method": "Learned potentials made this structure. NEP89 quenched the two films, and PET-MAD relaxed them, and then, with every mass set to 25 u, melted the middle of the stack at 5000 K, held it at 3200 K for 4.5 ps, cooled it to 1400 K in 9 ps and then to 100 K, and relaxed it. r²SCAN at 500 eV (PAW, Γ point, dipole correction) then relaxed it for up to 12 steps, towards 0.12 eV/Å. Atoms tagged 0 stayed where the potentials put them, and those tagged 2 moved as one body. The undoped stacks' and crystalline oxides' values were calculated beforehand in the DFT code, with the same PAW files. A threshold shift is the vacuum step of a blank, which is the same stack with a layer of HfO₂, less this stack's.", "check_against_measurements": "This method missed its check: for six elements, differences between mean shifts were 0.32 V off, where 0.25 was allowed and predicting no change gives 0.44. That supports a large change's direction, and not its size. The other quantities are unchecked. No measured shift was compared for Mo. Measured with Sr alone, in other stacks: the most negative of five caps of unknown dose (Kirsch et al., Applied Physics Letters, 2008), whose shifts were 0.25 to 0.6 V in size (Sivasubramani et al., VLSI Symposium 2007).", "limits": "There is no silicon channel, gate metal or fixed charge, and the layer was put at the interface by hand. The potentials have no explicit long-range electrostatics. PET-MAD's energies favour large dipoles more than r²SCAN's do, so it probably exaggerates differences between layers. The slab's free faces can set its gap. The melt's height is fixed by an assumed volume for each oxide, which the added thickness mostly repeats.", "note": "This is one small glass. Its step scatters from glass to glass by 0.6 to 1.2 V, depending on the layer, so only the mean of many is a prediction. A state's shares are as the DFT code divides it among the atoms, and another division would give other shares.", "zero_of_the_shifts": "The blank only adds HfO₂ to HfO₂, which should shift nothing, yet its vacuum step lies 0.26 ± 0.05 V from that of the stack with no layer, for an unknown cause. So the zero of these shifts is unsure by about that much, and those from the blank were mostly more negative than the measured ones.", "threshold_shift_of_all_cells_V": {"mean": -0.851, "standard_error": 0.081, "cells": 127, "mean_from_the_stack_with_no_layer": -0.588}, "r2SCAN": {"vacuum_step_hafnia_less_silica_eV": -0.049, "slab_gap_eV": 2.68, "highest_filled_state_shares": {"O": 0.95, "Si": 0.0, "Hf": 0.04, "Sr": 0.0, "Mo": 0.0}, "lowest_empty_state_shares": {"O": 0.41, "Si": 0.0, "Hf": 0.02, "Sr": 0.02, "Mo": 0.56}, "threshold_shift_V": -1.317, "largest_force_left_eV_per_angstrom": 0.071, "dopants": {"Mo": {"effective_coordination_number": 3.96, "oxygen_bond_angstrom": 1.769, "share_of_its_oxygens_on_Si": 0.0, "share_of_its_oxygens_on_Hf": 0.62}, "Sr": {"effective_coordination_number": 5.2, "oxygen_bond_angstrom": 2.524, "share_of_its_oxygens_on_Si": 0.48, "share_of_its_oxygens_on_Hf": 0.48}}, "Si_O_Si_bridges": 42, "oxygens_on_one_Si": 12, "O_O_bonds": 0}, "structure_from_the_learned_potentials": {"cell_angstrom": [10.5, 10.5, 29.0], "elements": "O O O O O Si Si O Si Si Si Si O O O O O O Si O O O Si O Si Si O Si Si O O O O O O Si O O O O Si O O O O Si Si Si O O O Si Si Si O O O O O O O Si O O O Si O O Si Si O O Hf O O O Hf Hf O O O O Hf O O Hf O O Hf O Hf O O O Hf O O O O O Hf Hf O O O O O O O Hf O O O O O O O Hf Hf Hf Hf O O O O O Hf O O Hf Hf O O Hf Hf O O Hf Hf O Hf Hf O O O O Sr O O O O O O Sr Sr O O Mo O Sr Sr Mo O Sr", "tags": "00011101110100101100001110110011101000110001010010101100001001111000111112211211212111211122221112222112222221121112112221112222221211211211122111111111111111111111", "positions_angstrom": [[0.65, 7.372, 8.463], [7.923, 1.244, 8.692], [8.606, 9.774, 5.678], [7.323, 0.922, 11.863], [2.711, 10.438, 10.947], [7.566, 6.938, 9.914], [7.054, 9.508, 6.121], [8.116, 0.433, 17.801], [8.07, 2.878, 9.103], [6.063, 6.119, 16.281], [3.577, 5.791, 7.053], [3.286, 10.354, 12.526], [9.646, 9.429, 7.986], [1.666, 3.479, 5.126], [8.936, 7.85, 9.982], [0.365, 2.667, 7.225], [0.025, 5.238, 11.671], [2.277, 4.407, 10.76], [6.63, 6.561, 6.856], [2.725, 1.775, 6.748], [2.504, 6.864, 6.454], [7.392, 6.573, 8.301], [5.836, 0.898, 11.416], [0.342, 1.235, 11.031], [5.222, 4.13, 14.061], [6.426, 0.661, 8.429], [5.613, 0.388, 9.791], [9.108, 4.521, 11.279], [10.016, 9.482, 6.418], [9.395, 3.806, 5.354], [9.268, 3.398, 10.082], [8.029, 5.621, 10.768], [2.998, 8.904, 13.103], [0.58, 0.2, 6.235], [5.645, 4.586, 12.496], [1.262, 1.297, 7.238], [8.175, 3.65, 7.667], [7.003, 2.709, 5.427], [6.764, 3.295, 9.994], [3.296, 6.952, 10.64], [0.353, 3.848, 6.078], [1.536, 0.612, 8.666], [5.041, 6.431, 7.145], [4.983, 2.307, 11.477], [3.737, 4.37, 6.308], [2.409, 2.592, 13.994], [5.783, 1.675, 5.737], [3.136, 2.977, 5.743], [5.199, 5.562, 14.934], [4.432, 2.27, 5.01], [9.766, 9.204, 12.967], [7.929, 3.869, 6.08], [3.279, 5.452, 10.057], [1.25, 0.273, 10.246], [6.676, 9.743, 7.694], [6.801, 7.912, 5.952], [5.627, 1.62, 7.371], [6.175, 0.134, 5.295], [5.344, 5.949, 17.742], [0.434, 5.36, 6.695], [0.163, 8.031, 6.001], [10.158, 8.46, 9.158], [0.619, 9.222, 10.203], [6.393, 3.233, 14.653], [1.352, 3.227, 12.91], [0.928, 6.899, 6.908], [2.892, 5.455, 8.485], [7.207, 5.324, 5.97], [5.581, 3.749, 11.037], [1.522, 4.667, 12.182], [4.753, 4.765, 10.113], [2.752, 1.087, 13.434], [1.489, 2.071, 19.565], [1.514, 10.385, 21.978], [10.258, 7.99, 23.988], [6.011, 9.142, 18.72], [8.949, 4.535, 19.772], [3.262, 1.302, 22.461], [6.649, 7.042, 20.3], [10.096, 1.388, 20.295], [6.763, 10.432, 23.932], [8.696, 8.255, 17.662], [10.26, 6.55, 22.464], [0.786, 1.898, 17.758], [9.298, 2.4, 15.291], [8.277, 3.908, 14.646], [5.01, 7.665, 22.174], [9.789, 7.648, 15.302], [1.51, 8.934, 20.106], [9.997, 9.052, 19.982], [5.011, 9.138, 23.563], [8.522, 5.136, 21.978], [3.261, 10.432, 23.934], [8.508, 7.662, 22.176], [4.837, 0.048, 19.875], [2.591, 3.774, 19.066], [0.289, 3.838, 20.081], [6.757, 7.991, 23.99], [5.01, 2.416, 22.171], [6.762, 5.181, 23.933], [5.011, 3.888, 23.561], [1.538, 5.423, 19.54], [1.681, 2.723, 15.403], [10.264, 5.181, 23.938], [3.261, 5.183, 23.936], [3.262, 7.992, 23.988], [8.522, 10.385, 21.978], [1.513, 5.135, 21.979], [10.263, 10.43, 23.936], [9.33, 6.252, 16.816], [9.033, 3.2, 18.122], [8.511, 2.413, 22.176], [3.478, 6.174, 20.223], [10.041, 6.378, 20.375], [7.527, 5.345, 16.087], [1.51, 7.663, 22.177], [8.063, 9.878, 15.125], [0.156, 3.32, 16.575], [3.259, 6.552, 22.463], [6.758, 6.552, 22.464], [1.511, 9.138, 23.563], [3.398, 1.457, 20.397], [6.581, 1.001, 20.269], [3.72, 8.876, 20.141], [5.016, 10.389, 21.977], [10.263, 2.741, 23.985], [8.511, 9.136, 23.563], [6.759, 2.742, 23.987], [1.514, 2.413, 22.174], [1.513, 3.887, 23.563], [8.589, 7.721, 19.704], [3.263, 2.741, 23.987], [9.873, 4.934, 15.369], [8.326, 1.668, 19.332], [6.76, 1.303, 22.462], [8.342, 5.992, 18.558], [0.368, 5.209, 17.694], [8.514, 3.887, 23.562], [4.847, 7.35, 19.248], [3.806, 8.287, 17.512], [7.052, 9.415, 16.989], [10.262, 1.3, 22.461], [5.012, 5.138, 21.977], [1.71, 10.462, 18.991], [4.906, 10.322, 12.222], [8.611, 3.818, 12.664], [4.899, 3.82, 19.872], [1.518, 7.387, 18.922], [3.802, 3.416, 14.039], [7.342, 3.416, 19.979], [2.289, 10.148, 15.996], [7.511, 7.487, 13.401], [5.279, 10.027, 15.856], [4.404, 8.713, 9.497], [1.193, 7.716, 12.177], [2.242, 5.795, 13.022], [6.479, 7.661, 16.082], [3.786, 9.916, 16.826], [4.199, 0.716, 18.021], [9.42, 1.3, 12.799], [0.047, 10.117, 17.268], [8.686, 8.508, 14.16], [6.253, 7.614, 10.495], [4.858, 7.208, 12.78]]}, "structure_after_r2SCAN": {"cell_angstrom": [10.5, 10.5, 29.0], "elements": "O O O O O Si Si O Si Si Si Si O O O O O O Si O O O Si O Si Si O Si Si O O O O O O Si O O O O Si O O O O Si Si Si O O O Si Si Si O O O O O O O Si O O O Si O O Si Si O O Hf O O O Hf Hf O O O O Hf O O Hf O O Hf O Hf O O O Hf O O O O O Hf Hf O O O O O O O Hf O O O O O O O Hf Hf Hf Hf O O O O O Hf O O Hf Hf O O Hf Hf O O Hf Hf O Hf Hf O O O O Sr O O O O O O Sr Sr O O Mo O Sr Sr Mo O Sr", "tags": "00011101110100101100001110110011101000110001010010101100001001111000111112211211212111211122221112222112222221121112112221112222221211211211122111111111111111111111", "positions_angstrom": [[0.65, 7.372, 8.463], [7.923, 1.244, 8.692], [8.606, 9.774, 5.678], [7.305, 0.838, 11.769], [2.758, 10.313, 10.866], [7.578, 6.874, 9.925], [7.054, 9.508, 6.121], [7.995, -0.096, 17.66], [8.083, 2.858, 9.083], [5.993, 5.632, 16.195], [3.577, 5.791, 7.053], [3.289, 10.18, 12.453], [9.646, 9.429, 7.986], [1.666, 3.479, 5.126], [8.928, 7.818, 9.976], [0.365, 2.667, 7.225], [0.01, 5.118, 11.691], [2.247, 4.293, 10.734], [6.63, 6.561, 6.856], [2.725, 1.775, 6.748], [2.504, 6.864, 6.454], [7.392, 6.573, 8.301], [5.809, 0.802, 11.37], [0.421, 1.188, 11.049], [5.152, 3.806, 13.934], [6.426, 0.661, 8.429], [5.592, 0.316, 9.754], [9.107, 4.407, 11.255], [10.016, 9.482, 6.418], [9.395, 3.806, 5.354], [9.308, 3.34, 10.02], [8.071, 5.541, 10.727], [3.02, 8.714, 12.983], [0.58, 0.2, 6.235], [5.602, 4.419, 12.435], [1.262, 1.297, 7.238], [8.175, 3.65, 7.667], [7.003, 2.709, 5.427], [6.771, 3.25, 9.961], [3.289, 6.822, 10.683], [0.353, 3.848, 6.078], [1.536, 0.612, 8.666], [5.041, 6.431, 7.145], [4.944, 2.197, 11.383], [3.737, 4.37, 6.308], [2.324, 2.348, 13.913], [5.783, 1.675, 5.737], [3.136, 2.977, 5.743], [5.093, 5.164, 14.872], [4.432, 2.27, 5.01], [9.663, 8.887, 12.856], [7.929, 3.869, 6.08], [3.259, 5.346, 10.057], [1.287, 0.216, 10.231], [6.676, 9.743, 7.694], [6.801, 7.912, 5.952], [5.627, 1.62, 7.371], [6.175, 0.134, 5.295], [5.272, 5.401, 17.628], [0.434, 5.36, 6.695], [0.163, 8.031, 6.001], [10.141, 8.446, 9.157], [0.604, 9.192, 10.208], [6.292, 2.828, 14.448], [1.285, 3.071, 12.878], [0.928, 6.899, 6.908], [2.892, 5.455, 8.485], [7.207, 5.324, 5.97], [5.554, 3.636, 10.968], [1.501, 4.51, 12.176], [4.721, 4.643, 10.046], [2.637, 0.848, 13.348], [1.381, 1.479, 19.366], [1.408, 9.749, 21.786], [10.152, 7.354, 23.796], [5.95, 8.542, 18.612], [8.838, 3.976, 19.577], [3.155, 0.665, 22.27], [6.549, 6.416, 20.14], [10.01, 0.77, 20.1], [6.657, 9.796, 23.741], [8.585, 7.743, 17.497], [10.153, 5.914, 22.273], [0.649, 1.318, 17.563], [9.223, 1.943, 15.1], [8.196, 3.475, 14.516], [4.904, 7.028, 21.982], [9.699, 7.185, 15.114], [1.423, 8.35, 19.926], [9.913, 8.463, 19.793], [4.905, 8.502, 23.371], [8.416, 4.5, 21.787], [3.154, 9.796, 23.742], [8.401, 7.026, 21.985], [4.737, -0.543, 19.696], [2.466, 3.182, 18.864], [0.168, 3.239, 19.888], [6.651, 7.354, 23.799], [4.904, 1.78, 21.979], [6.656, 4.545, 23.742], [4.905, 3.251, 23.37], [1.429, 4.832, 19.381], [1.648, 2.396, 15.342], [10.157, 4.545, 23.746], [3.155, 4.547, 23.744], [3.155, 7.356, 23.797], [8.416, 9.748, 21.787], [1.407, 4.499, 21.787], [10.157, 9.794, 23.744], [9.252, 5.783, 16.665], [8.903, 2.643, 17.946], [8.405, 1.777, 21.984], [3.377, 5.556, 20.052], [9.934, 5.791, 20.192], [7.442, 4.853, 15.963], [1.404, 7.027, 21.986], [7.953, 9.424, 15.029], [0.038, 2.823, 16.474], [3.153, 5.916, 22.272], [6.652, 5.916, 22.273], [1.405, 8.501, 23.372], [3.288, 0.854, 20.203], [6.473, 0.421, 20.092], [3.614, 8.288, 19.985], [4.909, 9.753, 21.786], [10.157, 2.104, 23.794], [8.405, 8.5, 23.372], [6.653, 2.106, 23.795], [1.408, 1.777, 21.982], [1.407, 3.25, 23.371], [8.475, 7.168, 19.555], [3.157, 2.105, 23.796], [9.787, 4.472, 15.233], [8.223, 1.111, 19.195], [6.654, 0.667, 22.271], [8.254, 5.471, 18.379], [0.235, 4.668, 17.563], [8.408, 3.251, 23.371], [4.745, 6.762, 19.135], [3.724, 7.724, 17.357], [6.922, 8.905, 16.868], [10.156, 0.664, 22.27], [4.906, 4.501, 21.785], [1.647, 9.852, 18.763], [4.909, 10.227, 12.197], [8.564, 3.611, 12.558], [4.792, 3.185, 19.666], [1.43, 6.794, 18.758], [3.718, 3.148, 13.872], [7.234, 2.854, 19.806], [2.155, 9.543, 15.81], [7.398, 7.133, 13.253], [5.133, 9.432, 15.66], [4.42, 8.602, 9.576], [1.176, 7.54, 12.153], [2.244, 5.622, 13.017], [6.406, 7.16, 15.956], [3.653, 9.345, 16.662], [4.152, 0.144, 17.833], [9.404, 0.943, 12.718], [-0.072, 9.548, 17.128], [8.599, 8.107, 14.025], [6.256, 7.511, 10.522], [4.796, 6.97, 12.873]]}, "run_times": ["melt and quench of 2 cells with the learned potential PET-MAD, 64 runs (164 atoms): 2,013 to 4,847 s each on 4 vCPUs (AMD EPYC, Intel Xeon).", "r²SCAN relaxation, 128 runs (164 atoms): 104 to 1,006 s each on 16 vCPUs (AMD EPYC, Intel Xeon).", "HSE06 single point, 4 runs (164 atoms): 482 to 941 s each on 16 vCPUs (AMD EPYC, Intel Xeon)."]}